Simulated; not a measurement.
{"formula": "Ca3WO6", "space_group": "R-3", "property": "point defect", "of": {"defect": "F on O's site", "site": ["O", "18f", 0.0275, 0.1852, 0.4039]}, "method": {"name": "r²SCAN supercell at one k-point, searched from several starting structures in PBEsol, relaxed in VASP, given its energies by single points in our DFT code, corrected for its size, and set against HSE06's band edges", "program": "VASP 6.6.1 for the supercells' structures, with our DFT code for their energies, our DFT code for the band edges and the permittivity, and pydefect 0.10.1 for the correction", "known_error": "Twenty donors' levels were 0.15 eV from measured ones on average, but the seven deeper than 0.1 eV were 0.4 off and the worst 1.4; formation energies were 0.5 eV off for Schottky and Frenkel pairs, nearly all in halides, and a like calculation of neutral oxygen vacancies was 0.8 eV off. All those tests but the oxygen vacancies' had VASP's energies for the supercells, and not our DFT code's. The cells weren't relaxed again in our DFT code, which would usually change the energies only slightly. A capture's relaxation and emission peak are more sensitive to that."}, "notes": ["Charges from +1 to −1 were calculated, in a supercell of 80 atoms whose images lie 11.0 Å apart. There, at one mean-value k-point, away from Γ, VASP relaxed eleven defect structures with PBEsol, and then, with r²SCAN, the best at each charge that the defect held. A relaxation stops, often at its first step in the second functional, once it is predicted to gain under 4 meV more in the first or 8 meV in the second, and that gain is counted. One that runs out of steps may have up to 50 meV left. The size correction (after Kumagai and Oba) uses a static permittivity of 12.3 to 14.2 by axis. Of two sites it is on the one that is lowest at a charge of +1, by 0.21 eV in PBEsol. Its other charges were started only there, and on another site its levels may differ.", "Only the nearest neighbours are listed, so longer bonds may be left out. In such a compound of W, HSE06's gap may be too wide as well as too narrow, and the levels' depths err with it. The edges' error also passes into the formation energies of charged states, and of those with a shallow or localised carrier.", "The remaining notes are on the crystal's structure and ground state.", "In a wide-gap oxide of Ti, V, Nb, Ta, Mo or W, the gap in r²SCAN is typically 0 to 15% below the measured edge of absorption, by our tests."], "caution": "Some of these results are doubtful; see the notes after them.", "structure": {"cell": {"a": 9.358, "c": 10.968}, "sites": [["Ca", "18f", 0.0415, 0.2697, 0.2057], ["W", "3a", 0, 0, 0], ["W", "3b", 0, 0, 0.5], ["O", "18f", 0.0261, 0.1773, 0.896], ["O", "18f", 0.0275, 0.1852, 0.4039]], "relaxed_in": "r²SCAN", "starting_structure": "a calculated one from the Alexandria database"}, "values": {"host_band_gap_eV": 4.88, "stable_charges": [1, 0], "further_charges_may_be_stable": true, "transition_levels": [{"charges": "+1/0", "above_valence_band_eV": 3.67, "below_conduction_band_eV": 1.21, "kind": "electron localised at the defect"}], "formation_energy_with_fermi_level_at_valence_band_top_eV": {"+1": -3.05, "0": 0.61}, "formation_energy_with_fermi_level_in_mid_gap_eV": -0.61, "growth_for_these_energies": {"favours_the_defect": "most", "chemical_potentials_from_elements_at_0_K_eV": {"F": -4.77, "O": -3.52}, "in_equilibrium_with": ["elemental W", "solid CaF₂ from the Materials Project"]}, "unpaired_electrons": {"+1": 0, "0": 1}, "capture_of_a_carrier": {"charge_before": 0, "captures": "hole", "zero_phonon_line_eV": 3.67, "relaxation_energy_eV": 1.05, "mean_phonon_energy_meV": 78, "huang_rhys_factor": 13.5, "classical_barrier_to_nonradiative_capture_eV": 1.62, "emission_peak_if_radiative_eV": 2.61, "emission_width_at_300_K_eV": 0.71}}, "ground_state": {"method": "r²SCAN", "program": "our DFT code", "energy_above_hull_meV_per_atom": 0, "magnetic_order": "none"}, "notes_on_the_results": {"notes": ["Aligned by the mean electrostatic potential, HSE06's valence-band top lies 0.71 eV below r²SCAN's, and its conduction-band bottom 0.45 eV above r²SCAN's, whose gap is 3.71 eV with the supercell's settings. These values leave out spin–orbit coupling, which narrows the ground state's gap by 0.07 eV. Unless it is said below, a deep level stays put while those edges move, so its depth changes by that edge's shift.", "The formation energies and levels are from single points in our DFT code with r²SCAN, at the same k-point, on the structures that VASP relaxed: the perfect cell's and the defect's at a charge of +1, and also as the trapped electron distorts it. The elements' energies are our DFT code's too, as the chemical potentials are. The structures, the spins, the orbitals that decide which states count and the relaxation that follows a capture are VASP's. So are r²SCAN's own gap and band edges above, and the energy by which the perfect crystal traps a carrier, which therefore compares only roughly with the energies here.", "At the level (+1/0) the electron is localised on a single W (one with 1 F and 5 O neighbours). Its energy is taken from the orbital that it fills, in the distorted cell with that orbital empty, since r²SCAN would spread it out, and moves with the conduction-band bottom from r²SCAN to HSE06. It isn't known whether the defect can turn negative, since no starting structure put a second electron into the first one's distortion.", "At a charge of +1, it has 1 W at 2.28 Å, 3 Ca at 2.31 to 2.49 Å and 2 O at 2.67 Å, where O had 1 W at 1.93 Å, 3 Ca at 2.29 to 2.44 Å and 2 O at 2.66 Å. At a charge of 0 the defect has the localised electron. 72% of its orbital is on one W, with 7% on one O nearby. The W's 5 bonds to O, of 1.81 to 1.91 Å, lengthen by between 0.04 and 0.08 Å, and its bond to F, of 2.28 Å, lengthens by 0.01 Å.", "At a charge of 0 the defect can capture a hole from the valence-band top, which frees 3.67 eV. The atoms then move, by 1.7 amu^½ Å in mass-weighted distance, and give 1.05 eV to phonons, so the emission peaks at 2.61 eV. Of that relaxation, 0.36 eV is the correction for the cell's size, mostly for the ions' polarisation beyond it. The motion and its forces are only those within the cell. By the forces that set off that motion, the phonons' mean energy is 78 meV, and so the Huang–Rhys factor is 14. That makes the band 0.68 eV wide at half its height in the cold, and 0.71 eV at 300 K. The two states' parabolas cross 1.6 eV up, which is the classical barrier to capture without light. Any error in HSE06's gap passes into these energies. Stiff modes rule the phonons' mean energy, so the Huang–Rhys factor is a lower bound. The hole is taken from its band's edge, though by this method it first traps itself in this crystal, by 0.87 eV, which would lower the zero-phonon line by as much. In our tests in GaN, this method's emission peaks were 0.15 to 0.9 eV too low.", "At a charge of −1 the extra electrons spread widely from each of the search's usual starting structures that settled in PBEsol, whose conduction band lies too low. So four distorted starting structures were relaxed again at a k-point where that band lies 0.10 eV higher. None gave a settled structure with those electrons localised in the gap. A DX centre isn't ruled out.", "By this method an electron also traps itself in the perfect crystal, by 0.63 eV, so no more than the rest of its depth binds it to the defect.", "F₂ and O₂ are taken as no richer than at 1000 K and 1 bar, and all else is at 0 K. With the Fermi level less than 3.05 eV above the valence-band top its energy is below zero, so it would form until it had pushed the Fermi level back. The supercell's shape and volume were held, and the strain around this F reaches its images, so the formation energies may be too high or too low."]}, "run_times": {"this_property": ["Our DFT code, r²SCAN single point (20 atoms, 54 k-points): 12 s on 4 vCPUs (AMD EPYC).", "Our DFT code, HSE06 single point with band energies (20 atoms, 3×3×3 k-mesh, bands at 2 k-points): 48 s on 16 vCPUs (AMD EPYC).", "Our DFT code, r²SCAN single point with band energies (20 atoms, 81 k-points, bands at 4 k-points): 12 s on 4 vCPUs (AMD EPYC).", "Our DFT code, r²SCAN DFPT Γ-point phonons, permittivity and Born charges with their ground state (20 atoms, 54 k-points, further k-points of its own for the field's response): 42 s on 16 vCPUs (AMD EPYC).", "pydefect, finite-size charge corrections, 16 runs: 2 to 3 s each on 4 vCPUs, summing to 37 s.", "Our DFT code, r²SCAN single point, 3 runs (80 atoms, 1 k-point): from 25 s (charged cell) to 30 s on 4 vCPUs (Intel Xeon), summing to 81 s.", "Our DFT code, r²SCAN single point with band energies (20 atoms, 81 k-points, bands at 14 k-points): 21 s on 4 vCPUs (Intel Xeon).", "Its runs, timed or not, include those on the perfect crystal, and any on an element, but not those behind its hull of competing phases."]}}